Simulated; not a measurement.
{"formula": "LaP", "space_group": "Fm-3m", "property": "the gap, split-off energies, and Rashba and valley splittings of an insulator", "method": {"name": "a study of the band edges with spin–orbit coupling, starting from the crystal as relaxed in r²SCAN", "program": "dft", "settings": {"functional": "r2SCAN"}, "run_in": "r²SCAN with spin–orbit coupling", "as_run": ["The DFT code calculated the crystal again in r²SCAN with spin–orbit coupling, self-consistently and with no atom moved."], "in_general": "The DFT code finds the band edges self-consistently with spin–orbit coupling, on the ground state's structure. A Rashba or other linear coefficient is half the slope at which the spins' branches part, from where time reversal joins them. In r²SCAN, split-off energies lie typically 5% under the measurements in Carrier and Wei (arXiv:cond-mat/0403409). One giant Rashba splitting matches Sakano's photoemission (arXiv:1205.3005). The gaps are too narrow. The DFT code gives the levels and spins. Our own scripts take their differences and slopes, and take the crystal field out of a split-off energy by Hopfield's model."}, "notes": ["The DFT code calculated the crystal again in r²SCAN with spin–orbit coupling, self-consistently and with no atom moved.", "The crystal has an inversion, which with time reversal keeps every level twofold, so no band's spins are split."], "values": {"band_gap_with_spin–orbit_coupling_in_r²SCAN_in_eV": 0.07, "split-off_energy_of_the_valence_edge_in_r²SCAN_in_eV": 0.097, "spin_splitting_at_the_valence_edge_in_r²SCAN_in_meV": 0, "linear_coefficient_of_the_valence_edge's_spin_splitting_in_r²SCAN_in_eV_Å": 0, "share_of_Rashba's_pattern_in_the_valence_edge's_spins_in_r²SCAN_in_%": 0, "share_of_the_valence_edge's_spins_on_one_axis_in_r²SCAN_in_%": null, "overall_share_of_the_valence_edge's_spins_on_one_axis_in_r²SCAN_in_%": null, "split-off_energy_of_the_conduction_edge_in_r²SCAN_in_eV": null, "spin_splitting_at_the_conduction_edge_in_r²SCAN_in_meV": 0, "linear_coefficient_of_the_conduction_edge's_spin_splitting_in_r²SCAN_in_eV_Å": 0, "share_of_Rashba's_pattern_in_the_conduction_edge's_spins_in_r²SCAN_in_%": 0, "share_of_the_conduction_edge's_spins_on_one_axis_in_r²SCAN_in_%": null, "overall_share_of_the_conduction_edge's_spins_on_one_axis_in_r²SCAN_in_%": null, "valley_splitting_of_the_valence_edge_in_r²SCAN_in_meV": 0}, "structure": {"cell": {"a": 6.071}, "sites": [["La", "4a", 0, 0, 0], ["P", "4b", 0.5, 0.5, 0.5]], "relaxed_in": "r²SCAN", "starting_structure": "a measured one from the Crystallography Open Database"}, "notes_on_the_results": {"notes": ["Band gap with the coupling: 0.07 eV, indirect, from Γ to X, against 0.10 eV without it.", "Without the coupling, the valence edge at Γ is a threefold level. With it, the edge there is fourfold, counting spins, and a twofold level lies 97 meV lower, which is the split-off energy.", "Without the coupling, the conduction edge isn't a threefold level that lies clear of the other bands, so it gets no split-off energy."]}, "run_times": {"this_calculation": ["r²SCAN+SOC single point with band energies (2 atoms, 7×7×7 k-mesh, with a search for the band edges over many further k-points): 7 s on 4 vCPUs (AMD EPYC)."]}}